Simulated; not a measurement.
{"formula": "BiSbS3", "space_group": "Pnma", "property": "a calculation that gave no result", "of": {"calculation": "a search for hops in a learned potential", "settings": {"ion": "S", "by": "interstitial"}}, "method": {"name": "a search for hops in a learned potential, for the crystal as relaxed in r²SCAN+rVV10", "program": "UPET 0.3.1, and the DFT code"}, "notes": ["The remaining notes are on the crystal's structure and ground state.", "Without spin–orbit coupling, the gap in r²SCAN+rVV10 of a compound of Pb, Bi or Po can be far wider than the real one, as it is in PbTe and Bi₂Te₃.", "With spin–orbit coupling a gap in r²SCAN+rVV10 is usually too narrow, so it needn't be nearer the real one than the gap without."], "structure": {"cell": {"a": 11.317, "b": 3.932, "c": 11.14}, "sites": [["Bi", "4c", 0.0083, 0.25, 0.1695], ["Sb", "4c", 0.3481, 0.25, 0.9595], ["S", "4c", 0.0501, 0.25, 0.624], ["S", "4c", 0.2069, 0.25, 0.3097], ["S", "4c", 0.3775, 0.25, 0.56]], "relaxed_in": "r²SCAN+rVV10", "starting_structure": "a calculated one from the Materials Project"}, "ground_state": {"method": "r²SCAN+rVV10", "program": "dft", "energy_above_hull_meV_per_atom": 2, "magnetic_order": "none"}, "notes_on_the_results": {"notes": ["No barrier is given for interstitial S, since the learned potential PET-MAD lets the extra S bond to another, as a neutral atom would and an ion wouldn't, so it may have missed the ion's own hops. So DFT had no sound path to calculate. The search ran in the learned potential PET-MAD, in a supercell of 60 atoms that repeats every 11.1 Å, with the crystal's lattice held. The interstitial and its saddles were then relaxed again in a cell of 240 atoms (19.8 Å), whose energies are given. The potential has no notion of charge. The interstitial can rest in several forms. Form A is at (0.22, 0.08, 0.81), with 1 Sb at 2.55 Å, 1 Bi at 3.00 Å and 1 S at 2.04 Å. Form B, which is 0.28 eV higher, is at (0.31, 0.02, 0.25), with 1 Bi at 2.71 Å, 1 S at 2.05 Å and 1 more S at 2.67 Å. Form C, which is 0.32 eV higher, is at (0.12, 0.20, 0.72), with 2 Bi at 2.75 to 2.86 Å and 1 S at 2.02 Å. Form D, which is 0.35 eV higher, is a pair of S atoms 2.02 Å apart that share one S3 site. Energies are counted from the interstitial's lowest form. The interstitial's lowest hops are one from form A to form A, in which 2 atoms move together, by 1.52 and 1.52 Å, with its saddle at 0.19 eV; one from form A to form B, in which 2 atoms move together, by 1.64 and 1.52 Å, at 0.36 eV; one from form A to form B, of 0.85 Å, at 0.36 eV; one from form B to form B, of 1.83 Å along b, at 0.46 eV; one from form D to form D, in which the interstitial only turns in place, 2 atoms moving by 1.44 and 1.44 Å, at 0.52 eV. Of 40 candidate hops, 17 were followed to a saddle. The search dropped 4 of the 40 beforehand, for lying over about 5 eV halfway or for sliding to another resting place. As the potential relaxes them, without DFT, the hops that it followed to a saddle cross the crystal along b at 0.55 eV. That figure doesn't count as a value. Every barrier, place, length and energy here, but the perfect crystal's, comes from structures that the learned potential relaxed and DFT didn't. In the supercell the potential has 0.51 eV for the saddle that limits its own easiest path, and on the same structures, with no atom moved, a second potential, PET-OMat, has 0.50 eV."]}, "run_times": {"this_calculation": ["The learned potential PET-MAD, relaxations and nudged elastic bands for an interstitial's hops, then single points of the smaller cell in PET-OMat (61 atoms, at least 17 paths, minima and saddles relaxed again with 241 atoms): 2.6 h on 16 vCPUs (AMD EPYC)."]}}